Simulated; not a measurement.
{"formula": "AgZnVO4", "space_group": "I-4", "property": "point defect", "of": {"defect": "interstitial H"}, "method": {"name": "HSE06 supercell at one k-point, with the atoms held where r²SCAN left them after a search in PBEsol, and corrected for its size", "program": "VASP 6.6.1, with our DFT code for the band gap and the permittivities, and pydefect 0.10.1 for the correction"}, "notes": ["Charges from +1 to −1 were calculated, in a supercell of 56 atoms whose images lie 10.2 Å apart. There, at one mean-value k-point, away from Γ, VASP relaxed eleven defect structures with PBEsol, and then, with r²SCAN, the best at each charge that the defect held. A relaxation stops, often at its first step in the second functional, once it is predicted to gain under 4 meV more in the first or 8 meV in the second, and that gain is counted. One that runs out of steps may have up to 50 meV left. The size correction (after Kumagai and Oba) uses a static permittivity of 7.2 to 9.7 by axis.", "Only its likeliest places were calculated, so a lower one may have been missed. Only the nearest neighbours are listed, so longer bonds may be left out.", "In such a compound of V, HSE06's gap may be too wide as well as too narrow, and the levels' depths err with it.", "The remaining notes are on the crystal's structure and ground state.", "r²SCAN puts Cu's and Ag's filled d levels too high, so such a compound's gap is typically 0.8 to 1.5 eV too narrow, and can close."], "values": {"host_band_gap_eV": 3.77, "stable_charges": [1, 0], "transition_levels": [{"charges": "+1/0", "above_valence_band_eV": 2.34, "below_conduction_band_eV": 1.43}]}, "structure": {"cell": {"a": 5.113, "c": 8.162}, "sites": [["Ag", "2a", 0, 0, 0], ["Zn", "2b", 0, 0, 0.5], ["V", "2c", 0, 0.5, 0.25], ["O", "8g", 0.1582, 0.2746, 0.3704]], "relaxed_in": "r²SCAN", "starting_structure": "a calculated one from the Alexandria database"}, "ground_state": {"method": "r²SCAN", "program": "our DFT code", "energy_above_hull_meV_per_atom": 19, "magnetic_order": "none"}, "notes_on_the_results": {"notes": ["VASP then ran HSE06 on three of the defect's structures and on the perfect cell, with the atoms held. Those are the states that were stable in r²SCAN or might become so, and the hybrid hasn't tested any other charge. The valence-band top is the perfect cell's highest level, moved by r²SCAN's step from its k-point to the true top, and the gap of 3.8 eV is HSE06's by our DFT code.", "As the Fermi level rises through the gap, the defect's charge goes from +1 to 0. (+1/0) lies 2.34 eV above the valence-band top and 1.43 eV below the conduction-band bottom. No negative state was found to be stable in the gap (though the crossing (0/−1) lies only 0.42 eV inside the conduction band).", "Counting from the valence-band top, the study from r²SCAN's energies, in the same gap, has (+1/0) at 2.70 eV; (0/−1) at 3.42 eV.", "At a charge of +1, it has 1 O at 0.98 Å. At a charge of 0, with one unpaired electron and 90% of the atoms' spin on one V, it has 1 O at 0.97 Å."], "on_the_method": {"known_error": "This sort of defect wasn't checked systematically, but donors' levels deeper than 0.1 eV were 0.3 eV from measured ones on average, and anion vacancies' 0.5 eV."}}, "run_times": {"this_property": ["Our DFT code, r²SCAN single point (7 atoms, 5×5×5 k-mesh): 8 s on 4 vCPUs (Intel Xeon).", "Our DFT code, HSE06 single point with band energies (7 atoms, 5×5×5 k-mesh, bands at 3 k-points): 27 s on 16 vCPUs (AMD EPYC).", "Our DFT code, r²SCAN single point with band energies (7 atoms, 6×6×6 k-mesh, bands at 4 k-points): 11 s on 4 vCPUs (Intel Xeon).", "Our DFT code, r²SCAN DFPT Γ-point phonons, permittivity and Born charges with their ground state (7 atoms, 128 k-points, further k-points of its own for the field's response): 17 s on 16 vCPUs (AMD EPYC).", "pydefect, finite-size charge corrections, 13 runs: 2 to 4 s each on 4 vCPUs, summing to 36 s.", "Its runs, timed or not, include those on the perfect crystal, and the semilocal search for the defect's structures."]}}